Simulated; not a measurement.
{"formula": "Li2WO4", "space_group": "R-3", "property": "a structure, formation energy and energy above competing phases from up to four learned potentials", "method": {"name": "a look by learned potentials, starting from the crystal as relaxed in r²SCAN", "program": "UPET 0.3.1; MACE 0.3.16; ASE 3.30", "run_in": "the learned potential PET-MAD", "as_run": ["Learned potentials relaxed the crystal again, with its symmetry kept, so the structure and all values here come from their relaxations and not from DFT's. They give no moments and no gap. This is PET-MAD's structure."], "in_general": "Up to four learned potentials, and not DFT, relax the crystal, its elements and its likeliest competing phases: PET-MAD 1.6 and PET-OMATPES, which learned r²SCAN, and PET-OMat and MACE-MPA-0, which learned PBE. The first that suits it gives the values. None has dispersion or tells magnetic orders apart. For nine in ten dense, nonmagnetic crystals, volume was within 1% of r²SCAN's, and energy above competing phases within 25 meV per atom. ASE relaxes each structure, and our own scripts compare their energies. A gas is taken as a solid, with a fixed correction to r²SCAN's gas in the potentials that learned that functional."}, "notes": ["potential | learned from | space group | volume (Å³ per atom) | formation energy (eV per atom) | height above the lowest mixture (meV per atom) | height above the formula's lowest other listed structure (meV per atom)", "Fixed settings of the potentials' relaxations of a crystal and its competing phases, unless a run says otherwise: BFGS moves the atoms and the cell together, in steps of up to 0.15 Å, until the forces are under 0.003 eV/Å or ten energies in a row lie within 0.04 meV per atom. It stops after 300 steps, or fewer in a cell of over 20 atoms, and has then settled only if its energy moved by under 2 meV per atom in the last fifth of those steps."], "structure": {"cell": {"a": 14.336, "c": 9.553}, "sites": [["Li", "18f", 0.0191, 0.2112, 0.4135], ["Li", "18f", 0.0241, 0.2148, 0.085], ["W", "18f", 0.0202, 0.2157, 0.7493], ["O", "18f", 0.0008, 0.3287, 0.7477], ["O", "18f", 0.0913, 0.2166, 0.9034], ["O", "18f", 0.0884, 0.2143, 0.5942], ["O", "18f", 0.098, 0.2073, 0.2495]], "relaxed_in": "r²SCAN", "starting_structure": "a measured one from the Crystallography Open Database"}, "values": {"volume_in_a_learned_potential_at_its_own_relaxed_structure_in_Å³_per_atom": 13.46, "formation_energy_in_a_learned_potential_at_its_own_relaxed_structures_in_eV_per_atom": -2.434, "energy_above_competing_phases_in_a_learned_potential_at_its_own_relaxed_structures_in_meV_per_atom": -36}, "notes_on_the_results": {"notes": ["Learned potentials relaxed the crystal again, with its symmetry kept, so the structure and all values here come from their relaxations and not from DFT's. They give no moments and no gap. This is PET-MAD's structure.", "Relaxed Li₂WO₄: space group R-3, 42 atoms in the primitive cell, 13.46 Å³ per atom, 4.61 g/cm³", "{\"group\": \"R-3\", \"cell\": {\"a\": 14.316, \"c\": 9.555}, \"sites\": [[\"Li\", \"18f\", 0.0201, 0.2118, 0.414], [\"Li\", \"18f\", 0.0247, 0.2154, 0.0851], [\"W\", \"18f\", 0.0206, 0.2155, 0.7496], [\"O\", \"18f\", 0.0007, 0.3284, 0.7484], [\"O\", \"18f\", 0.0913, 0.2165, 0.904], [\"O\", \"18f\", 0.0889, 0.2146, 0.5943], [\"O\", \"18f\", 0.0977, 0.207, 0.2498]]}", "Neighbours: Li1 and Li2 have 4 O at 1.93 to 1.99 Å [LiO₄ tetrahedron, angles 100 to 116°]. W has 4 O (1 at 1.77, 2 at 1.78 and 1 at 1.79 Å) [WO₄ tetrahedron]. O1, O2, O3 and O4 have 1 W at 1.77 to 1.79 Å and 2 Li at 1.93 to 1.99 Å. The shortest Li–Li distance is 3.14 Å and Li–W 3.21 Å.", "PET-MAD | r²SCAN | R-3 | 13.46 | −2.434 | −36 | −3", "PET-OMATPES | r²SCAN | R-3 | 13.43 | −2.391 | −21 | 5", "PET-OMat | PBE | R-3 | 14.27 | not given | not given | 27", "MACE-MPA-0 | PBE | R-3 | 14.58 | not given | not given | 15", "Each potential's energies are on its own scale. It relaxed the elements too, and the listed phases that were likeliest to compete: 5 compounds of other formulas and 3 other structures of this formula. In PET-MAD the energy above these competing phases is −36 meV per atom, which is the height above the mixture. The crystal lies within 5 meV per atom of the lowest other listed structure in that potential, which counts as a tie.", "PET-OMat and MACE-MPA-0 learned the oxides and fluorides of W with a Hubbard U and the metal without, so those energies can't be compared. Given the above, the following numbers count as no result, and can be far off. PET-OMat gave a formation energy of −1.315 eV per atom and a height of −5 meV per atom above the lowest mixture. MACE-MPA-0 gave a formation energy of −1.257 eV per atom and a height of −14 meV per atom above the lowest mixture.", "In each potential, the lowest mixture is 52% Li₂W₂O₇ (from the Materials Project, space group P-1) and 48% Li₄WO₅ (structure by analogy, space group P-1), by atoms. In PET-MAD, the formula's lowest other listed structure is Li₂WO₄ (space group I4_1/amd). In PET-OMATPES, PET-OMat and MACE-MPA-0, it is Li₂WO₄ (from the Materials Project, space group C2/c).", "Relaxing the crystal took 15 steps in PET-MAD, 15 steps in PET-OMATPES (from PET-MAD's result), 23 steps in PET-OMat and 28 steps in MACE-MPA-0."]}, "run_times": {"this_calculation": ["The learned potentials MACE-MPA-0, PET-MAD, PET-OMat and PET-OMATPES, relaxation in each, 14 runs: from 20 s (1 atom) to 76 s (56 atoms) on 4 vCPUs, summing to 11 min."]}}